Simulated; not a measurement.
{"formula": "YCrFe11", "space_group": "Imm2", "property": "Bader charges", "method": {"name": "r²SCAN, with Bader's analysis of the density", "program": "our DFT code", "known_error": "In our tests on over 100 crystals, our DFT code's and VASP's mean charges of an element differed by 0.01 e in the median, and by about 0.3 e at most, in perchlorates, where our DFT code's match a calculation with all the electrons."}, "notes": ["Sites are numbered by element in the order of the structure's list, and are given only where an element's atoms differ by 0.05 e or more.", "A Bader charge is not an oxidation state: in a salt it's usually smaller, and in an alloy it also counts how the atoms share the space.", "Our own script averages the atoms' charges, and gives any maximum of the density on a bond between two like atoms of a non-metal or metalloid to those atoms.", "Electrons between the atoms, as in an electride, count as an atom's unless the density has a maximum there.", "The remaining notes are on the crystal's structure and ground state.", "r²SCAN puts the magnetic metals Cr, Fe and Co too low in energy beside many of their compounds, so one that has been made can seem unstable, most of all where that element is among its competing phases.", "r²SCAN can give a metal moments that are too large, or that the real one lacks, and can choose the wrong order."], "structure": {"cell": {"a": 4.812, "b": 8.414, "c": 8.562}, "sites": [["Y", "2a", 0, 0, 0], ["Cr", "2a", 0, 0, 0.3697], ["Fe", "2a", 0, 0, 0.6454], ["Fe", "2b", 0, 0.5, 0.2766], ["Fe", "2b", 0, 0.5, 0.7355], ["Fe", "4d", 0, 0.29, 0.5101], ["Fe", "4d", 0, 0.3573, 0.01], ["Fe", "8e", 0.2519, 0.2513, 0.2566]], "relaxed_in": "r²SCAN", "starting_structure": "a calculated one from the Materials Project"}, "values": {"mean_charges_e": {"Y": 1.67, "Cr": 0.51, "Fe": -0.2}, "charges_of_unlike_sites_e": {"Fe1": -0.02, "Fe2": -0.21, "Fe3": -0.3, "Fe4": -0.22, "Fe5": 0.01, "Fe6": -0.3}, "mean_basin_volumes_Å3": {"Y": 14.2, "Cr": 12.3, "Fe": 13.3}}, "ground_state": {"method": "r²SCAN", "program": "our DFT code", "energy_above_hull_meV_per_atom": 26, "magnetic_order": "ferrimagnetic"}, "run_times": {"this_property": ["Our DFT code, r²SCAN single point with Bader charges (13 atoms, 500 k-points, spin-polarised): 87 s on 16 vCPUs (AMD EPYC)."]}}